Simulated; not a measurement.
{"formula": "Ca3CdN", "space_group": "Pm-3m", "property": "orbital make-up of the electronic states", "method": {"name": "r²SCAN, with Löwdin's projections of the states", "program": "our DFT code", "known_error": "In our tests on 61 crystals, our DFT code and VASP agreed within 0.05 eV on a centre and 1 point on a share nine times in ten, but another choice of orbitals often changes a share by 10 to 60% of itself, and typically moves a centre by 0.1 eV, or by 0.3 for an early metal's d and 0.7 for a metal's p."}, "notes": ["Our DFT code projects the states on free atoms' orbitals, made orthogonal by Löwdin's method, and our own script averages over energy, so counts and shares are approximate.", "A shell's centre is the mean energy of the middle 80% of its filled states, over all its element's atoms, and its marks are the means around their 10% and 90% points. Its count includes its share of the bonds, so a formally empty shell has one too.", "What a shell has below the lowest energy that is counted, as in the 2s bands of N, O and F, is left out, so its count can be short.", "In our tests against measurement (in arXiv:1505.05245 and arXiv:2007.11150), r²SCAN put the d states of Zn and Cd 1.6 to 3.2 eV too high.", "Energies are from the valence-band top, and states are counted down to −12 eV, or −17 for Cd 4d. A shell may have gaps between its marks, so its centre is a mean and needn't be a level. Weight in a distant band can pull a mark far out, and the centre too.", "The shares of the highest filled and the lowest empty state are means over any states that are degenerate with them. Those within 0.3 eV can differ, since a flatter band nearby can outweigh that state.", "The empty d shell of Ca is projected on for the shares, and not for the counts.", "The d shell of Ca is wide enough to take in part of the neighbours' states, so its weight in the filled states can be too high.", "The remaining notes are on the crystal's structure and ground state.", "r²SCAN can choose the wrong magnetic order, or give one to a crystal that really has none."], "caution": "Some of these results are doubtful; see the notes after them.", "structure": {"cell": {"a": 4.923}, "sites": [["Ca", "3c", 0, 0.5, 0.5], ["Cd", "1a", 0, 0, 0], ["N", "1b", 0.5, 0.5, 0.5]], "relaxed_in": "r²SCAN", "starting_structure": "a calculated one from the Alexandria database"}, "values": {"filled_shells": {"Cd 4d": {"electrons_per_atom": 10.0, "centre_eV": -8.62, "lower_mark_eV": -8.7, "upper_mark_eV": -8.6}, "N 2p": {"electrons_per_atom": 4.9, "centre_eV": -1.65, "lower_mark_eV": -2.4, "upper_mark_eV": -0.8}}, "shares_within_0.3_eV_of_the_valence_band_top_percent": {"Ca 3d": 40, "N 2p": 11, "the rest": 49}, "shares_within_0.3_eV_of_the_conduction_band_bottom_percent": {"Ca 3d": 54, "N 2p": 4, "the rest": 41}, "shares_of_the_highest_filled_state_percent": {"Ca 3d": 20, "N 2p": 6, "the rest": 74}, "shares_of_the_lowest_empty_state_percent": {"Ca 3d": 48, "N 2p": 7, "the rest": 45}}, "ground_state": {"method": "r²SCAN", "program": "our DFT code", "energy_above_hull_meV_per_atom": 7, "magnetic_order": "antiferromagnetic"}, "notes_on_the_results": {"notes": ["The rest of the states lies in shells that aren't named, such as most elements' outer s, or in no orbital, as between the atoms. At the valence-band top and conduction-band bottom it is so large that the named shells are a poor description. Most metals' empty p shells aren't projected on, so their neighbours' counts and shares take in part of that weight.", "The remaining notes are on the crystal's structure and ground state.", "In r²SCAN, a gap as narrow as this crystal's is often half the real one, or less."]}, "run_times": {"this_property": ["Our DFT code, r²SCAN single point with density of states, 2 runs (10 atoms, 5×5×5 k-mesh, 10×10×10 k-mesh for the density of states, spin-polarised): 14 s each on 16 vCPUs (Intel Xeon).", "Of these, the runs added for the analysis of the shells (methods run: r²SCAN) used 3.7 vCPU-minutes.", "Of these, the runs added for the analysis of the band edges (methods run: r²SCAN) used 3.7 vCPU-minutes.", "A calculation may also rest on runs that weren't added for it."]}}